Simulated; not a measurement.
{"formula": "Sc6NbO12", "space_group": "R-3", "property": "plasma frequency and Fermi velocity", "method": {"name": "r²SCAN", "program": "The DFT code and BoltzTraP2 26.3.1", "known_error": "In our tests on 28 metals, its plasma frequencies missed the measured ones by 13% in the median and were mostly too high, most of all in the magnets Fe and FeSn, at 1.7 and 2.6 times the measured."}, "notes": ["BoltzTraP2 interpolated the bands from 426 irreducible k-points. The sums over the Fermi surface are at 300 K, without spin–orbit coupling. The plasma frequency is Drude's, unscreened. All electrons are taken to have one mean free path λ, which isn't calculated. Correlations that make electrons heavier are left out.", "These are the figures of the magnetic order that is given, and can change much with that order.", "The remaining notes are on the crystal's structure and ground state.", "Without a U, r²SCAN can turn an insulating oxide or halide with moments into a metal.", "r²SCAN can give a metal moments that are too large, or that the real one lacks, and can choose the wrong order."], "caution": "The crystal's structure or ground state is in some doubt; see the notes after the results.", "structure": {"cell": {"a": 9.28, "c": 8.731}, "sites": [["Sc", "18f", 0.0352, 0.2516, 0.642], ["Nb", "3a", 0, 0, 0], ["O", "18f", 0.0263, 0.1935, 0.8803], ["O", "18f", 0.026, 0.2146, 0.394]], "relaxed_in": "r²SCAN", "starting_structure": "a calculated one from the Alexandria database"}, "values": {"plasma_frequency_eV": 0.91, "rms_fermi_velocity_1e5_m_per_s": 0.92, "resistivity_times_mean_free_path_1e-16_ohm_m2": 60.0, "lowest_plasma_frequency_eV": 0.87, "highest_plasma_frequency_eV": 0.93, "resistivity_times_mean_free_path_along_best_axis_1e-16_ohm_m2": 56.4, "resistivity_times_mean_free_path_along_worst_axis_1e-16_ohm_m2": 68.8, "spin_polarisation_of_current_percent": -98}, "ground_state": {"method": "r²SCAN", "program": "dft", "energy_above_hull_meV_per_atom": 72, "magnetic_order": "ferromagnetic", "kind_of_order_is_decided_in_this_method": false}, "notes_on_the_results": {"notes": ["The plasma frequency is 0.93 eV in the ab plane and 0.87 along c, with a root mean square of 0.91.", "The resistivity times λ is 56.4 × 10⁻¹⁶ Ω m² in the ab plane and 68.8 along c, with a harmonic mean of 60.0.", "The mean plasma frequency is 0.10 eV for the majority spin and 0.90 eV for the minority spin, which add in squares. In these sums the two spins have 0.01 and 0.42 states per eV and atom, with root-mean-square velocities of 0.73 and 0.92 × 10⁵ m/s. With one relaxation time, the current's spin polarisation is 98%, in favour of the minority spin.", "The remaining notes are on the crystal's structure and ground state.", "The magnetic order is undecided, since no order with opposed spins was tried.", "The ground state's Fermi level lies about 0.2 eV below a gap of about 4.0 eV, with 1 hole between them for every 19 atoms."]}, "run_times": {"this_property": ["r²SCAN single point with band energies, 5 runs (19 atoms, 8×8×8 k-mesh, spin-polarised): from 23 s (bands at 59 k-points) to 51 s (bands at 320 k-points) on 16 vCPUs (AMD EPYC), summing to 3.2 min.", "BoltzTraP2, band interpolation and Boltzmann transport, 3 runs (19 atoms, 13 bands): from 5 s (59 irreducible k-points) to 6 s (426 irreducible k-points) on 4 vCPUs (Intel Xeon), summing to 16 s.", "Together these used 53 vCPU-minutes."]}}